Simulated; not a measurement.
{"series": "Single impacts of Ar at 25 eV on aminated monoclinic HfO₂(001), with 3.8 bridging NH₂ and 3.8 bridging OH per nm², after adding 7.6 HF per nm², along the normal", "what_changes": "the aim", "about": "These values are gathered from the members' own records, and the series may have further members that aren't given here. A pair of members is compared in the methods that have both. The methods disagree on it if two put it in opposite orders, each by more than any stated margin, and it's otherwise too close to tell if one is within that margin. Signs are counted likewise. A percentage is null where the mean size is within the margin. Agreement between methods doesn't show that they're right.", "quantities": [{"quantity": "the share of its energy that the projectile takes away, in %", "methods_and_checks": ["Each value is from one trajectory of a neutral atom into a slab at rest, by Born–Oppenheimer dynamics in VASP in the functional that is named. It hasn't been checked against measurements. The periodic cells are small, which can change what leaves and the damage. Such cells were tested against much larger ones with Ar, on a learned potential. Where either cell lost an atom off its top, both lost as many in about 70%. The counts of broken bonds differed by 28% of their mean. Bonds are judged by distance."], "members": [{"member": "a point 0.1 Å from the highest Hf atom", "note": "In r²SCAN: The Ar is reflected, and keeps 1.70 eV (6.8% of its energy). Knocked clear, but too slow to get away: F, NH₃ (loose before the impact) and NH₃ (loose before the impact). Once relaxed, atoms of the slab that have moved by over 1 Å: 1 H (it began 0.1 Å beneath the host's top). The furthest move is 1.92 Å. Bonds between its remaining atoms that are broken: none. New ones: none. Its own record lists a doubt.", "r²SCAN": 6.8}, {"member": "point 1 of an evenly scattered sequence", "note": "In r²SCAN: The Ar is reflected, and keeps 0.51 eV (2.0% of its energy). Knocked off the top: NH₃ (loose before the impact) and HF. Once relaxed, atoms of the slab that have moved by over 1 Å: 2 N and 11 H (the deepest began level with the host's top), of which 4 took a like atom's place (4 with no change of bonds, as when a group turns). The furthest move is 7.48 Å. Bonds between its remaining atoms that are broken: none. New ones: none. Its own record lists a doubt.", "r²SCAN": 2.0}]}, {"quantity": "the projectile's greatest depth beneath the host's highest atom, in Å", "methods_and_checks": ["Each value is from one trajectory of a neutral atom into a slab at rest, by Born–Oppenheimer dynamics in VASP in the functional that is named. It hasn't been checked against measurements."], "members": [{"member": "a point 0.1 Å from the highest Hf atom", "note": "Its own record lists a doubt.", "r²SCAN": -1.07}, {"member": "point 1 of an evenly scattered sequence", "note": "Its own record lists a doubt.", "r²SCAN": -0.94}]}, {"quantity": "the greatest kinetic energy of any of the slab's atoms, in eV", "methods_and_checks": ["Each value is from one trajectory of a neutral atom into a slab at rest, by Born–Oppenheimer dynamics in VASP in the functional that is named. It hasn't been checked against measurements."], "members": [{"member": "a point 0.1 Å from the highest Hf atom", "note": "Its own record lists a doubt.", "r²SCAN": 11.6}, {"member": "point 1 of an evenly scattered sequence", "note": "Its own record lists a doubt.", "r²SCAN": 4.67}]}, {"quantity": "the potential energy at the step with the greatest force on the projectile, in eV", "methods_and_checks": ["Single points in VASP on structures from one r²SCAN trajectory for each member, counted from the slab at rest and the projectile far away. All the methods share those structures, and what an impact leaves is partly chance, so their agreement doesn't make a jump between members a trend. No such energy has been checked against a measurement."], "members": [{"member": "a point 0.1 Å from the highest Hf atom", "note": "Its own record lists a doubt.", "r²SCAN": 7.96, "r²SCAN+rVV10": 7.79, "PBEsol": 7.46, "RPBE": 8.54}, {"member": "point 1 of an evenly scattered sequence", "note": "Its own record lists a doubt.", "r²SCAN": 8.57, "r²SCAN+rVV10": 8.27, "PBEsol": 8.05, "RPBE": 9.85}], "agreement": {"margin": 0.2, "all methods": {"on_each_member's_sign": {"agree": 2, "disagree": 0}, "on_each_pair's_order": {"agree": 1, "disagree": 0}}, "r²SCAN+rVV10 against r²SCAN": {"on_each_member's_sign": {"agree": 2, "disagree": 0}, "on_each_pair's_order": {"agree": 1, "disagree": 0}, "mean_difference": -0.235, "mean_absolute_difference_as_percent_of_the_mean_size": 2.8, "mean_absolute_difference_in_changes_between_members_as_percent_of_their_mean_size": 21.3}, "PBEsol against r²SCAN": {"on_each_member's_sign": {"agree": 2, "disagree": 0}, "on_each_pair's_order": {"agree": 1, "disagree": 0}, "mean_difference": -0.51, "mean_absolute_difference_as_percent_of_the_mean_size": 6.2, "mean_absolute_difference_in_changes_between_members_as_percent_of_their_mean_size": 3.3}, "RPBE against r²SCAN": {"on_each_member's_sign": {"agree": 2, "disagree": 0}, "on_each_pair's_order": {"agree": 1, "disagree": 0}, "mean_difference": 0.93, "mean_absolute_difference_as_percent_of_the_mean_size": 11.3, "mean_absolute_difference_in_changes_between_members_as_percent_of_their_mean_size": 114.8}}}]}